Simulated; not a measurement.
{"formula": "C22H40N6NiO2", "space_group": "P-1", "property": "relaxed structure and formation energy", "method": {"name": "r²SCAN+rVV10", "program": "dft", "known_error": "On molecular and organic crystals with hydrogen in our tests, none with a Hubbard U, it put 14 formation energies 0.1 eV per atom below their measured enthalpies, and made volumes 5% too small, on average. Its competing phases and elements may have used any of our builds. Put on one zero, their energies agreed within 0.13 meV per atom in nine of ten, but about one magnetic run in fifty ended in another state."}, "notes": ["The hull is built from a list of measured and predicted phases of these elements, in the same method. Most of those were relaxed by a learned potential and then loosely by DFT, which in a few left the potential's cell as it was.", "In our tests the cohesive energies of 22 transition metals missed by 0.4 eV per atom on average, and a compound carries its elements' errors in proportion.", "The formation energy leaves out zero-point energy, which matters with so much hydrogen, and in our tests those of compounds rich in N–H bonds lay 0.06 to 0.19 eV per atom below their measured enthalpies.", "The cohesive energy is relative to free atoms, and not to free molecules.", "An organic compound can lie far above the hull and still keep, since its bonds change only over high barriers.", "The groups are judged by their atoms' distances, and leave out bonds to metals.", "A label such as N1 counts that element's sites, in the structure's order.", "The formation energy is relative to N₂ molecules, H₂ molecules, ferromagnetic fcc Ni, graphite and O₂ molecules.", "Our list of phases has no other structure of this formula, so none was compared.", "Without a U, the gap in r²SCAN+rVV10 of a compound with moments on an open d shell can be several times too narrow.", "r²SCAN+rVV10 can choose the wrong magnetic order, or give one to a crystal that really has none."], "caution": "Some of these results are doubtful; see the notes after them.", "structure": {"cell": {"a": 8.218, "b": 8.478, "c": 8.984, "alpha": 68.54, "beta": 71.72, "gamma": 77.06}, "sites": [["N", "2i", 0.0634, 0.0292, 0.7507], ["N", "2i", 0.1902, 0.7872, 0.0109], ["N", "2i", 0.1956, 0.1381, 0.9702], ["H", "2i", 0.0332, 0.0239, 0.2553], ["H", "2i", 0.0649, 0.4151, 0.848], ["H", "2i", 0.0358, 0.4211, 0.2974], ["H", "2i", 0.0954, 0.2187, 0.514], ["H", "2i", 0.1169, 0.4461, 0.0853], ["H", "2i", 0.1159, 0.6912, 0.8627], ["H", "2i", 0.1518, 0.2653, 0.6665], ["H", "2i", 0.1369, 0.5831, 0.4215], ["H", "2i", 0.159, 0.8336, 0.5489], ["H", "2i", 0.2195, 0.7767, 0.3003], ["H", "2i", 0.2725, 1.0132, 0.4462], ["H", "2i", 0.2929, 0.8412, 1.0038], ["H", "2i", 0.3067, 0.566, 0.161], ["H", "2i", 0.3292, 0.9871, 0.7129], ["H", "2i", 0.3266, 0.5367, 0.6578], ["H", "2i", 0.3878, 0.5099, 0.9195], ["H", "2i", 0.4603, 0.7556, 0.3949], ["H", "2i", 0.4509, 0.4808, 0.3663], ["H", "2i", 0.4581, 0.1661, 0.4901], ["H", "2i", 0.499, 0.6907, 0.8212], ["Ni", "1a", 0, 0, 0], ["C", "2i", 0.0571, 0.2086, 0.6455], ["C", "2i", 0.0588, 0.5158, 0.174], ["C", "2i", 0.1243, 0.6966, 0.3146], ["C", "2i", 0.1771, 0.6364, 0.1628], ["C", "2i", 0.2253, 0.7505, 0.8546], ["C", "2i", 0.2284, 0.921, 0.7133], ["C", "2i", 0.2671, 0.8914, 0.5471], ["C", "2i", 0.3378, 0.168, 0.9466], ["C", "2i", 0.3927, 0.6323, 0.8204], ["C", "2i", 0.4283, 0.6035, 0.6546], ["C", "2i", 0.4347, 0.7732, 0.5152], ["O", "2i", 0.4804, 0.2037, 0.9211]], "relaxed_in": "r²SCAN+rVV10", "before_relaxation": {"source": "a measured one from the Crystallography Open Database", "space_group": "P-1", "cell": {"a": 8.278, "b": 8.826, "c": 9.144, "alpha": 68.31, "beta": 70.64, "gamma": 76}, "sites": [["N", "2i", 0.0599, 0.0264, 0.754], ["N", "2i", 0.1872, 0.7909, 0.0063], ["N", "2i", 0.2035, 0.1273, 0.964], ["H", "2i", 0.023, 0.0153, 0.2589], ["H", "2i", 0.0573, 0.4129, 0.8165], ["H", "2i", 0.0619, 0.4375, 0.2698], ["H", "2i", 0.0848, 0.2045, 0.5363], ["H", "2i", 0.097, 0.4955, 0.0794], ["H", "2i", 0.1264, 0.7036, 0.8602], ["H", "2i", 0.1381, 0.2499, 0.6627], ["H", "2i", 0.1391, 0.6106, 0.3994], ["H", "2i", 0.1669, 0.8496, 0.5481], ["H", "2i", 0.2102, 0.7755, 0.2864], ["H", "2i", 0.2726, 0.9992, 0.4638], ["H", "2i", 0.2852, 0.8283, 0.9952], ["H", "2i", 0.2911, 0.5833, 0.1507], ["H", "2i", 0.318, 0.9734, 0.7086], ["H", "2i", 0.333, 0.559, 0.6571], ["H", "2i", 0.3832, 0.5351, 0.9001], ["H", "2i", 0.4451, 0.7574, 0.414], ["H", "2i", 0.4672, 0.4561, 0.3687], ["H", "2i", 0.4735, 0.1733, 0.4954], ["H", "2i", 0.4852, 0.6865, 0.8128], ["Ni", "1a", 0, 0, 0], ["C", "2i", 0.0543, 0.1993, 0.6497], ["C", "2i", 0.0588, 0.5312, 0.174], ["C", "2i", 0.1264, 0.7056, 0.3052], ["C", "2i", 0.1748, 0.6454, 0.1577], ["C", "2i", 0.2224, 0.7554, 0.8523], ["C", "2i", 0.2246, 0.92, 0.7133], ["C", "2i", 0.2625, 0.894, 0.5496], ["C", "2i", 0.326, 0.1657, 0.9626], ["C", "2i", 0.3897, 0.6401, 0.8145], ["C", "2i", 0.4235, 0.614, 0.6528], ["C", "2i", 0.4291, 0.7766, 0.5158], ["O", "2i", 0.4532, 0.2094, 0.9604]]}}, "values": {"formation_energy_eV_per_atom": -0.206, "energy_above_hull_meV_per_atom": 91, "cohesive_energy_eV_per_atom": 4.47, "band_gap_eV": 2.85, "gap_is_direct": false, "least_direct_gap_eV": 3.37, "density_g_per_cm3": 1.45, "volume_Å3_per_atom": 7.73, "magnetic_order": "ferromagnetic", "kind_of_order_is_decided_in_this_method": false, "net_moment_μB_per_formula_unit": 2.0, "covalent_groups_of_non_metals_per_formula_unit": {"C20H40N4": 1, "CNO": 2}, "dimensions_of_bonding": 0, "is_polar": false, "nearest_neighbours_Å": {"N–H": 1.02, "H–C": 1.09, "N–C": 1.19, "C–O": 1.21, "N–Ni": 2.07}, "neighbours": {"N1 and N2": "1 H at 1.02 Å, 2 C at 1.47 to 1.48 Å (C–N–C 116°) and 1 Ni at 2.07 to 2.10 Å", "N3": "1 C at 1.19 Å and 1 Ni at 2.09 Å (C–N–Ni 158°)", "H1": "1 N at 1.02 Å", "H2, H3, H4, H5, H6, H7, H8, H9, H10, H11, H13, H14, H15, H16, H17, H18, H19 and H20": "1 C at 1.09 to 1.10 Å", "H12": "1 N at 1.02 Å, facing 1 O at 2.09 Å (N–H···O 145°)", "Ni": "6 N (2 at 2.07, 2 at 2.09 and 2 at 2.10 Å) [NiN₆ octahedron, angles 84 to 96°]", "C1": "2 H at 1.09 and 1.10 Å (107° apart), 1 N at 1.47 Å and 1 C at 1.53 Å (N–C–C 111°)", "C2": "3 H at 1.09 Å and 1 C at 1.52 Å", "C3, C7, C9, C10 and C11": "2 H at 1.09 to 1.10 Å (106 to 107° apart) and 2 C at 1.52 to 1.53 Å (C–C–C 110 to 117°)", "C4, C5 and C6": "1 H at 1.10 Å, 1 N at 1.47 to 1.48 Å and 2 C at 1.52 to 1.53 Å", "C8": "1 N at 1.19 Å and 1 O at 1.21 Å (N–C–O 178°)", "O": "1 C at 1.21 Å"}, "lowest_mixture_of_other_formulas": [{"formula": "CH4", "space_group": "I-43m", "share_of_atoms": 0.317, "formation_energy_eV_per_atom": -0.258, "structure_is_from": "the Materials Project"}, {"formula": "C", "share_of_atoms": 0.246}, {"formula": "NH3", "space_group": "P2_13", "share_of_atoms": 0.225, "formation_energy_eV_per_atom": -0.365, "structure_is_from": "the Materials Project"}, {"formula": "NH3·H2O", "space_group": "Pbca", "share_of_atoms": 0.197, "formation_energy_eV_per_atom": -0.675}, {"formula": "Ni", "share_of_atoms": 0.014}], "energy_above_that_mixture_meV_per_atom": 91}, "measured": ["Measured at an unlisted temperature: a = 8.278 Å, b = 8.826 Å, c = 9.144 Å, α = 68.31°, β = 70.64° and γ = 76.00° (Acta Crystallographica B, 2005; COD 2100022). The relaxed volume is 5.4% smaller. In the measured cell, the relaxed fractional coordinates put the farthest atom 0.42 Å from its measured place. One C atom's nearest N in the measured crystal lies at 1.14 Å, and in the relaxed one those two lie 1.19 Å apart. Either the calculation or the measurement may be at fault, since published coordinates are often much less sure than the cell."], "notes_on_the_results": {"notes": ["DFT reaches this structure both by itself and after a learned potential has taken the relaxation's first steps. No distortion of lower symmetry was looked for, except any that an order of spins or orbitals brings, so the crystal may be unstable against one.", "Its volume ends 5% smaller than in the measured structure from which it began. The calculation leaves out thermal and zero-point expansion.", "The strongest bonds, judged by their lengths, form separate NiC₂₂O₂N₆H₄₀ groups, and the shortest contact between those is H–O at 2.09 Å. Between atoms other than H it is N–O at 2.98 Å.", "The magnetic order is undecided, since the lowest states are too close to rank with confidence. The spins lie 8.2 Å or more apart and hardly couple, so they would be paramagnetic at all but the lowest temperatures.", "The band gap runs from the top of the valence bands at Γ in the majority spin to the bottom of the conduction bands at the zone-boundary point k = (0.5, 0, 0.5) in the other. The least direct gap within one spin lies at a point near k = (0.34, 0.15, 0.18). Here k is in the reciprocal axes of the conventional cell."]}, "run_times": {"relaxation_and_ground_state": ["The learned potential PET-OMat, first guess at the structure, which DFT may not use (71 atoms): 76 s on 4 vCPUs (AMD EPYC).", "r²SCAN+rVV10 single point, 17 runs: from 6 s (71 atoms, 12 k-points, light settings) to 40 s (71 atoms, 80 k-points, spin-polarised) on 16 vCPUs (AMD EPYC), summing to 4.1 min.", "r²SCAN+rVV10 relaxation, 6 runs (spin-polarised): from 22 s (71 atoms, 3×3×3 k-mesh, 2 steps) to 90 s (142 atoms, 40 k-points, 2 steps) on 16 vCPUs (AMD EPYC), summing to 5.0 min.", "r²SCAN+rVV10 single point with band energies, 2 runs (71 atoms, 80 k-points, spin-polarised): 51 s (bands at 46 k-points) and 53 s (bands at 53 k-points) on 16 vCPUs (AMD EPYC).", "Together these used 3.0 vCPU-hours."]}}